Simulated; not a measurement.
{"material": "amorphous Hf₃₉Si₃₈Zr₂₃ oxide", "family": "amorphous high-κ oxides", "design": {"base": "Hf", "second": "Si", "second_percent": 38, "third": "Zr", "third_percent": 23, "fourth": null, "fourth_percent": 0, "nitrogen": 0}, "nominal_atomic_percent": {"Hf": 13.0, "O": 66.67, "Si": 12.67, "Zr": 7.67}, "method": "One cell of this glass, which learned potentials quenched from the melt and DFT then relaxed. One cell's values scatter about the glass's. Springs kept the hot anions from pairing. So fast a quench leaves more disorder than a real glass has, and the composition may really crystallise or unmix. VASP then calculated the cells in r²SCAN+rVV10 at one k-point, without spin. A cell counts as relaxed if no force is over 0.15 eV/Å. A learned potential proposes how the ions follow a strain or a field, and directions in which it slides are pinned. That can leave one cell's modulus a fifth too high. The moduli are Voigt's averages, an upper bound. Neighbours are counted within 1.32 times the cation's usual distance to its three nearest anions, and their means are over the cations. The mean bond length averages each kind of bond's median. The formation energy is from the elements' crystals and molecules, whose runs had their own cutoff and k-meshes, with no correction. The electrons' responses are plain r²SCAN's. The spectrum is of independent electrons on a finer mesh, with the empty bands raised by HSE06's shift. Tauc's line is fitted where α is 30,000 to 200,000 per cm, and no gap is given where it ends well below the cells' lowest transitions. The index is at 633 nm, from ε∞ in a finite field, with that spectrum's dispersion.", "check_against_measurements": {"summary": "Against measurements on dense films and bulk glasses of oxides and oxynitrides, this method's mean error, and its root-mean-square error in a change, were: density 1% low and 5% (45 cases); Young's modulus 18% low and 21% (29 cases); index 1% high and 3% (34 cases); dielectric constant κ 3% low and 37% (76 cases); Tauc gap 13% low and 23% (31 cases, and 1 with no value). Over amorphous materials of all sorts, they were 1% high and 2% for 50 bond lengths, and 1% high and 13% for 53 coordination numbers. No formation energy or thermal conductivity was compared.", "properties": {"density": {"bar": "met", "least_change_taken_as_resolved": "12%"}, "Young's modulus": {"bar": "missed, with an error in a change of 21% (23% among films), against a bar of 11% and 64% for predicting no change", "least_change_taken_as_resolved": "26%"}, "refractive index": {"bar": "missed, with an error in a change of 4.1% among films, against a bar of 3.5% and 19% for predicting no change", "least_change_taken_as_resolved": "7%"}, "dielectric constant κ": {"bar": "missed, with an error in a change of 37% (45% among films), against a bar of 15% and 90% for predicting no change", "least_change_taken_as_resolved": "57%"}, "Tauc gap": {"bar": "missed, with an error in a change of 23%, against a bar of 9% and 39% for predicting no change", "least_change_taken_as_resolved": "26%"}, "mean bond length": {"bar": "missed, with an error in a change of 2.7% among films, against a bar of 2% and 22% for predicting no change", "least_change_taken_as_resolved": "4%"}, "mean coordination number": {"bar": "missed, with an error in a change of 13% (15% among films), against a bar of 10% and 69% for predicting no change", "least_change_taken_as_resolved": "17%"}}}, "atoms_in_the_cell": {"Hf": 13, "O": 68, "Si": 13, "Zr": 8}, "density_g_per_cm3": 5.424, "youngs_modulus_gpa": 93.092, "mean_coordination": 5.294, "mean_bond_length_angstrom": 1.967, "formation_energy_ev_per_atom": -3.384, "static_dielectric_constant": 11.23, "refractive_index": 1.844, "tauc_gap_ev": 5.71, "bulk_modulus_gpa": 70.855, "shear_modulus_gpa": 36.335, "electronic_dielectric_constant": 3.317, "hse06_gap_between_levels_at_gamma_ev": 5.432, "failures": [], "structure_from_the_learned_potential": {"cubic_cell_side_angstrom": 11.146, "positions_angstrom": {"Hf": [[5.549, 4.014, 5.379], [3.693, 8.436, 9.052], [9.268, 6.352, 5.796], [1.448, 8.917, 5.966], [8.06, 1.6, 9.351], [0.776, 6.946, 8.568], [1.291, 5.573, 5.542], [5.129, 9.733, 4.456], [3.409, 5.194, 2.218], [4.698, 8.124, 1.201], [10.903, 2.137, 10.557], [6.447, 6.521, 3.512], [11.013, 3.528, 7.678]], "O": [[10.974, 6.071, 1.575], [0.721, 0.342, 4.823], [10.659, 5.674, 4.527], [4.153, 2.747, 4.781], [9.183, 8.352, 5.743], [7.32, 2.647, 4.915], [2.698, 6.647, 9.221], [0.342, 7.243, 6.46], [8.931, 1.758, 0.193], [2.747, 0.948, 3.246], [2.744, 7.392, 1.942], [0.772, 2.661, 3.349], [1.778, 8.723, 8.035], [9.853, 5.097, 7.176], [3.332, 9.784, 5.784], [3.74, 9.403, 2.916], [6.116, 8.567, 2.876], [5.651, 0.423, 3.814], [3.321, 9.131, 11.021], [2.761, 7.077, 5.749], [9.652, 2.969, 9.057], [9.269, 11.078, 5.356], [6.677, 2.939, 9.594], [5.146, 6.303, 1.822], [1.85, 5.12, 3.587], [7.638, 10.971, 1.425], [1.238, 3.579, 5.873], [5.94, 3.22, 7.15], [9.206, 6.109, 10.67], [1.114, 3.012, 9.289], [9.044, 8.692, 0.035], [2.78, 1.038, 6.674], [3.874, 10.328, 8.382], [6.89, 0.143, 10.059], [6.521, 4.396, 3.401], [5.272, 0.04, 6.313], [7.15, 9.925, 5.108], [9.809, 0.853, 2.515], [10.077, 0.395, 9.509], [7.438, 5.912, 5.235], [1.336, 5.171, 7.679], [9.09, 9.385, 3.305], [4.203, 3.411, 2.146], [4.476, 5.629, 4.208], [8.011, 6.871, 2.382], [0.419, 5.581, 10.035], [10.594, 3.855, 0.606], [9.196, 3.845, 3.305], [6.222, 9.265, 0.469], [5.049, 7.316, 10.401], [5.086, 0.532, 0.919], [4.171, 3.809, 9.111], [7.87, 0.935, 7.497], [5.211, 7.748, 7.989], [1.453, 9.774, 1.622], [7.512, 7.584, 9.303], [0.934, 1.452, 0.822], [0.774, 8.451, 10.449], [0.074, 10.27, 6.935], [5.316, 7.754, 5.143], [1.318, 8.671, 3.985], [7.42, 2.176, 2.33], [10.055, 8.011, 8.845], [4.655, 5.402, 6.598], [6.257, 5.373, 8.843], [2.597, 4.829, 0.465], [1.406, 10.795, 10.169], [10.64, 1.788, 6.714]], "Si": [[8.717, 9.575, 4.845], [1.742, 9.553, 11.142], [10.728, 0.395, 5.981], [4.297, 6.577, 5.577], [5.729, 3.836, 8.661], [8.95, 7.578, 10.016], [7.715, 3.316, 3.448], [10.562, 5.446, 0.151], [6.347, 10.882, 0.331], [6.047, 6.929, 9.127], [3.789, 10.961, 6.934], [2.248, 8.738, 2.693], [8.523, 1.188, 1.638]], "Zr": [[4.529, 1.543, 2.563], [8.029, 8.736, 1.764], [0.68, 0.815, 2.602], [11.091, 9.959, 9.062], [7.062, 0.808, 5.808], [11.036, 4.467, 2.815], [2.254, 2.065, 5.021], [2.482, 4.604, 9.685]]}}, "structure_relaxed_by_dft": {"cubic_cell_side_angstrom": 11.129, "positions_angstrom": {"Hf": [[5.544, 4.021, 5.365], [3.657, 8.414, 9.042], [9.289, 6.364, 5.814], [1.434, 8.914, 5.954], [8.059, 1.602, 9.327], [0.757, 6.916, 8.541], [1.309, 5.563, 5.536], [5.119, 9.721, 4.449], [3.413, 5.192, 2.221], [4.695, 8.111, 1.197], [10.886, 2.131, 10.541], [6.442, 6.529, 3.514], [11.016, 3.534, 7.671]], "O": [[10.96, 6.066, 1.571], [0.728, 0.319, 4.816], [10.648, 5.634, 4.539], [4.152, 2.745, 4.78], [9.193, 8.366, 5.723], [7.318, 2.661, 4.907], [2.672, 6.632, 9.227], [0.33, 7.223, 6.438], [8.916, 1.761, 0.189], [2.751, 0.947, 3.239], [2.738, 7.363, 1.933], [0.777, 2.646, 3.352], [1.762, 8.697, 8.013], [9.866, 5.134, 7.217], [3.314, 9.774, 5.772], [3.724, 9.38, 2.921], [6.107, 8.567, 2.863], [5.648, 0.429, 3.81], [3.308, 9.112, 11.014], [2.761, 7.084, 5.755], [9.647, 2.964, 9.041], [9.25, 11.084, 5.338], [6.67, 2.933, 9.6], [5.142, 6.296, 1.831], [1.861, 5.103, 3.593], [7.62, 10.958, 1.418], [1.227, 3.571, 5.864], [5.95, 3.213, 7.136], [9.177, 6.105, 10.657], [1.117, 2.999, 9.271], [9.026, 8.7, 0.008], [2.768, 1.041, 6.672], [3.849, 10.303, 8.379], [6.892, 0.14, 10.028], [6.515, 4.413, 3.397], [5.262, 0.024, 6.306], [7.137, 9.91, 5.089], [9.79, 0.866, 2.521], [10.053, 0.397, 9.498], [7.457, 5.918, 5.231], [1.367, 5.152, 7.666], [9.095, 9.392, 3.288], [4.218, 3.414, 2.155], [4.479, 5.637, 4.217], [8.007, 6.871, 2.376], [0.401, 5.552, 10.004], [10.573, 3.844, 0.602], [9.19, 3.829, 3.278], [6.219, 9.237, 0.449], [5.036, 7.295, 10.386], [5.067, 0.509, 0.904], [4.173, 3.802, 9.108], [7.868, 0.934, 7.476], [5.166, 7.717, 7.965], [1.439, 9.752, 1.628], [7.486, 7.583, 9.265], [0.948, 1.446, 0.818], [0.764, 8.42, 10.435], [0.059, 10.257, 6.929], [5.323, 7.754, 5.145], [1.297, 8.621, 3.981], [7.387, 2.179, 2.319], [10.03, 7.982, 8.814], [4.635, 5.384, 6.601], [6.26, 5.362, 8.82], [2.566, 4.804, 0.489], [1.387, 10.769, 10.152], [10.629, 1.792, 6.706]], "Si": [[8.707, 9.582, 4.826], [1.727, 9.528, 0.001], [10.711, 0.401, 5.973], [4.3, 6.585, 5.599], [5.729, 3.822, 8.65], [8.922, 7.568, 9.984], [7.702, 3.322, 3.436], [10.534, 5.434, 0.148], [6.34, 10.855, 0.313], [6.024, 6.914, 9.104], [3.778, 10.942, 6.929], [2.235, 8.705, 2.694], [8.505, 1.195, 1.636]], "Zr": [[4.535, 1.538, 2.547], [8.027, 8.731, 1.757], [0.684, 0.8, 2.59], [11.054, 9.935, 9.047], [7.047, 0.816, 5.794], [11.031, 4.463, 2.815], [2.255, 2.067, 5.008], [2.478, 4.589, 9.679]]}}, "run_times": ["melt and quench on the learned potential PET-MAD-S 1.6 (with VASP's single points, to correct its pressure), 6 runs (96 to 102 atoms): 6,240 to 8,439 s each on 4 vCPUs (AMD EPYC).", "r²SCAN+rVV10 relaxation in VASP, 6 runs (96 to 102 atoms): 288 to 3,905 s each on 16 vCPUs (AMD EPYC, Intel Xeon).", "r²SCAN response to a field in VASP, 4 runs (96 to 102 atoms): 1,458 to 2,022 s each on 16 vCPUs (AMD EPYC, Intel Xeon).", "r²SCAN+rVV10 force constants in VASP, 4 runs (96 to 102 atoms): 448 to 1,258 s each on 16 vCPUs (AMD EPYC, Intel Xeon).", "r²SCAN+rVV10 elastic constants in VASP, 6 runs (96 to 102 atoms): 893 to 2,011 s each on 16 vCPUs (AMD EPYC, Intel Xeon).", "HSE06 levels in VASP, 4 runs (96 to 102 atoms): 255 to 312 s each on 16 vCPUs (AMD EPYC).", "r²SCAN optical spectrum in VASP, 4 runs (96 to 102 atoms): 522 to 789 s each on 16 vCPUs (AMD EPYC, Intel Xeon)."]}